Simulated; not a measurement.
{"formula": "SiO2", "space_group": "Imma", "property": "band gap", "method": {"name": "HSE06, without phonons or spin–orbit coupling, but for the values that name the coupling", "program": "dft"}, "caution": "The crystal's structure or ground state is in some doubt; see the notes after the results.", "values": {"band_gap_eV": 7.27, "gap_type": "direct", "valence_top_at": "Γ", "conduction_bottom_at": "Γ", "least_direct_gap_eV": 7.27, "band_gap_with_spin_orbit_eV": 7.27}, "measured": ["Measured on SiO2 (quartz, P3121): band gap 9.0 eV (approximate).", "Measured on SiO2 (phase not stated): band gap 8.8 eV (approximate value).", "Measured on SiO2 (phase not stated): band gap 9.0 eV (300 K).", "Measured on SiO2 (P42/mnm): optical gap 8.75 eV (single crystal, 290 K, optical absorption threshold)."], "structure": {"cell": {"a": 5.249, "b": 13.999, "c": 25.947}, "sites": [["Si", "4e", 0, 0.25, 0.0257], ["Si", "4e", 0, 0.25, 0.5446], ["Si", "8h", 0, 0.0398, 0.0588], ["Si", "8h", 0, 0.0537, 0.6062], ["Si", "8h", 0, 0.1399, 0.716], ["O", "4a", 0, 0, 0], ["O", "4e", 0, 0.25, 0.6963], ["O", "8g", 0.25, 0.6198, 0.25], ["O", "8h", 0, 0.0678, 0.6677], ["O", "8h", 0, 0.155, 0.0605], ["O", "8h", 0, 0.1573, 0.5803], ["O", "8i", 0.2497, 0.25, 0.9903], ["O", "16j", 0.25, 0.0037, 0.0886]], "relaxed_in": "r²SCAN", "starting_structure": "a calculated one from the Materials Project"}, "ground_state": {"method": "r²SCAN", "program": "dft", "energy_above_hull_meV_per_atom": 25, "band_gap_eV": 6.19, "magnetic_order": "none"}, "notes_on_the_results": {"notes": ["Spin–orbit coupling doesn't change the gap in r²SCAN on this structure, and so is taken not to change HSE06's.", "The remaining notes are on the crystal's structure and ground state.", "The crystal lies 25 meV per atom above another structure of this formula, a measured one (COD 9005017) in space group P3_221."], "on_the_method": {"known_error": "In our tests on 19 crystals other than halides to which it gave over 6 eV, HSE06 missed the measured gap, mostly an edge of absorption, by 0.65 eV on average, and was usually too narrow."}}, "run_times": {"this_property": ["HSE06 single point with band energies (48 atoms, 15 k-points, bands at 5 k-points): 39 s on 32 vCPUs (AMD EPYC).", "r²SCAN+SOC single point with band energies (48 atoms, 15 k-points, with a search for the band edges over many further k-points): 40 s on 16 vCPUs (AMD EPYC).", "Together these used 31 vCPU-minutes.", "Of these, the runs added for a study of the band edges with spin–orbit coupling (methods run: r²SCAN+SOC) used 11 vCPU-minutes.", "A calculation may also rest on runs that weren't added for it."]}}